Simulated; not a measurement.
{"title": "Selective deposition: the packing of a layer of BuPO₃H₂ [butylphosphonic acid] on bare TiN(100)", "series": [{"series": "Selective deposition: a layer of BuPO₃H₂ [butylphosphonic acid] on each surface", "what_changes": "the surface"}, {"series": "Selective deposition: a layer of each inhibitor on bare TiN(100)", "what_changes": "the inhibitor"}], "layer": "a layer of PC₄H₁₀O₃ from BuPO₃H₂, held by O–Ti bonds", "equation": "BuPO₃H₂ → PC₄H₁₀O₃* + ½ H₂", "notation": "A star marks what is bound to the surface.", "method": {"slab": "The slab was cut from the bulk crystal, with 4 atomic layers. The lowest 2 are held at the bulk's places. Its pattern was then repeated in a wider cell. For this record DFT relaxed all but the 80 held atoms of the slab's 160 (Ti₈₀N₈₀), in a periodic cell of 13.36 by 13.36 Å at 90° (1.78 nm²) that is 27.5 Å high.", "dft": "Plane-wave PAW DFT, with a cutoff of 540 eV (around which the plane waves fade out), a 2×2 mesh of k-points shifted from Γ by 0.5 and 0.5 of a step, Gaussian smearing of 0.2 eV and a dipole correction. Each gas is one molecule in a box, at the same cutoff. Structures were converged on r²SCAN+rVV10's own forces, nearly always to 0.04 eV/Å, and to 0.1 unless a doubt says otherwise, by our optimiser, in which a learned potential only chooses the next point. Each energy is then a single point with a search for lower electronic states, magnetic ones included. The values in optB88-vdW, rev-vdW-DF2 and RPBE are such single points on r²SCAN+rVV10's structures, and not those methods' own minima or saddles. RPBE has no dispersion term, so can put a state that dispersion binds, as it does a large adsorbed molecule, far too high.", "form": "Its form is the product of a first reaction on the clean face: scission of its O–H bond at the face's N. Our rule on r²SCAN+rVV10's rates picked it as the likeliest to last, of the forms that were calculated. The hydrogen that it leaves on the face is taken to go as H₂, with no barrier calculated. The fragment may well go on to lose more, which this layer leaves out.", "search": "Molecules were added one at a time, from 1077 starts in all, which the potential PET-MAD (PET-MAD-S 1.6, learned from r²SCAN without spin), with D3(BJ) added, relaxed and ranked. The molecules could change their sites, and evenly spaced starts were tried too. The best were also annealed from 450 K with a second learned potential. At each listed coverage DFT took a few steps from the best few of each search, and relaxed the lowest. A lower packing may exist.", "lower_forms": "In r²SCAN+rVV10, a start from the packing of an inhibitor with other tails found the cell with 7 molecules 0.36 eV lower and the cell with 8 molecules 0.05 eV lower. DFT relaxed each such form, in which molecules or protons have moved, and perhaps some of the face's own atoms and bonds. The energies below are the lowest forms', but the structures, their other properties and the run times are the first search's."}, "known_errors": ["This method's transition states missed our check against measurements: r²SCAN+rVV10 put 18 of 19, mostly of small molecules on silicon and metals, lower against the gas than experiments do, and was off by 0.38 eV on average (76% of their mean size, or 3.7 decades in a rate at 250 °C), and rev-vdW-DF2 by 0.30 eV (59%). A second check judged r²SCAN+rVV10's mean errors by pass marks that we fixed beforehand. Its measurements are mostly of small molecules, and its desorptions mostly of weakly bound ones, near 200 K. The 55 free-energy barriers to desorption from metals were 22% off, mostly too high, which passes, but is no better than guessing one value for all (rev-vdW-DF2 was 30% off, mostly too low, and misses). Without Au and Ag r²SCAN+rVV10's error is 32%, which would miss. The 31 on bare oxides and graphite were 18% off, which passes (rev-vdW-DF2 was 29% off, and misses). The 20 prefactors of desorption were 1.5 decades off, mostly too high, which only just passes, but is no better than guessing one value for all. The 16 free-energy barriers to a first reaction on metals were 26% off, mostly too low, which misses (rev-vdW-DF2 was 26% off, mostly too low, and misses). The 14 free-energy barriers to a layer's decomposition on metals were 51% off, mostly too high, which misses, and is no better than guessing one value for all (rev-vdW-DF2 was 50% off, and misses). The worst was four times too high, in a perfect layer that left its fragments no free site, and 3 more layers gave no value. The 10 chances that a precursor reacts at a collision were 4.2 decades off, too high in 8, which misses, and is no better than guessing one value for all (rev-vdW-DF2 was 4.0 decades off, too high in 8, and misses). About half of those references are our estimates from the dose that saturates a face, whereas the calculation is for its best site. The 12 chances that H₂ or CH₄ reacts at a collision with a metal were 1.6 decades off, too high in 12, which passes (rev-vdW-DF2 was 1.0 decades off, too high in 10, and passes). The 43 full layers' densities were 27% off, which misses. On metals the outcome was right for 42 of 43 molecules that react on heating, and 18 of 27 that leave whole, which misses. Another 5 of its slowest cases hadn't ended. No rate was checked for a precursor of Mo, Ru or Hf, on a native oxide, or for any precursor on a layer.", "Of 30 random early layers that were searched again, twice as hard and from another seed, 28 (nine on conductors) were compared in r²SCAN+rVV10, as the other two had since been given another form. The full layer's count changed in 10 (36%), by one molecule in seven and by two in three, so its density is rough. At the same coverage the mean energy of adding moved by 0.05 eV on average (4% of its mean size), either way. The first molecule's moved by over 0.1 eV in five, and by 0.69 eV (32%) at most.", "Every molecule takes one form, that of the first on the clean face, and counts only if it lies about as close to the face as that. Later reactions, such as further bonds to the face or cross-links, are left out, as are the barriers to adding each molecule. The cell holds a whole number of molecules, so the density comes in steps of 0.56 per nm². A real layer has disorder and gaps that so small a cell can't show.", "Energies are electronic ones, extrapolated to no smearing, with no zero-point, thermal or entropy terms and no spin–orbit coupling. They hold for this slab and coverage, and the slab's size wasn't varied for this case.", "These are calculated steps on ideal slabs, and no forecast of whether or where a film grows, even where the methods agree. A rule that we built on such steps called 22 of 50 published cases of selective deposition rightly (44%), where always saying “no selectivity” gets 25."], "doubts": ["Some of these results are doubtful; see the notes after them."], "coverages": {"about": "An energy of adding is the equation's, for each molecule that was added since the row before, and is negative where that is favourable. Heights are those of each molecule's top atom above the clean face's four highest heavy atoms. The hidden share and the widest opening (a circle's diameter) are of the molecules' van der Waals spheres, seen from straight above. The spacing is the mean distance to the nearest molecule's foot. Charges are Bader's, for each molecule's largest fragment. All but the energies are r²SCAN+rVV10's.", "in_order": [{"molecules": 0, "per_nm2": 0.0, "dipole_e_Å": -0.25, "work_function_eV": 2.81}, {"molecules": 1, "per_nm2": 0.6, "energy_of_adding_eV": {"r²SCAN+rVV10": -3.25, "rev-vdW-DF2": -2.82, "optB88-vdW": -3.09, "RPBE": -1.4}, "bonds_to_the_face": {"O–Ti": {"for_each_molecule": 2.0, "mean_Å": 2.08}}, "heights_Å": [4.8], "spacing_Å": 13.4, "hidden_share": 0.22, "widest_opening_Å": 10.3, "charge_e": -0.78, "dipole_e_Å": -0.28, "work_function_eV": 2.83}, {"molecules": 2, "per_nm2": 1.1, "bonds_to_the_face": {"O–Ti": {"for_each_molecule": 2.0, "mean_Å": 2.08}}, "heights_Å": [5.0, 5.0], "spacing_Å": 4.4, "hidden_share": 0.43, "widest_opening_Å": 7.5, "charge_e": -0.77, "dipole_e_Å": -0.33, "work_function_eV": 2.87}, {"molecules": 3, "per_nm2": 1.7, "bonds_to_the_face": {"O–Ti": {"for_each_molecule": 2.0, "mean_Å": 2.08}}, "heights_Å": [4.9, 5.1, 5.2], "spacing_Å": 4.6, "hidden_share": 0.63, "widest_opening_Å": 5.8, "charge_e": -0.76, "dipole_e_Å": -0.37, "work_function_eV": 2.9}, {"molecules": 4, "per_nm2": 2.2, "bonds_to_the_face": {"O–Ti": {"for_each_molecule": 2.0, "mean_Å": 2.07}}, "heights_Å": [4.9, 4.9, 4.9, 5.8], "spacing_Å": 4.6, "hidden_share": 0.83, "widest_opening_Å": 3.2, "charge_e": -0.75, "dipole_e_Å": -0.42, "work_function_eV": 2.94}, {"molecules": 6, "per_nm2": 3.4, "bonds_to_the_face": {"O–Ti": {"for_each_molecule": 2.0, "mean_Å": 2.06}}, "heights_Å": [5.0, 5.0, 6.2, 7.2, 8.2, 8.3], "spacing_Å": 4.4, "hidden_share": 0.97, "widest_opening_Å": 0.9, "charge_e": -0.73, "dipole_e_Å": -0.58, "work_function_eV": 3.09}, {"molecules": 7, "per_nm2": 3.9, "bonds_to_the_face": {"O–Ti": {"for_each_molecule": 2.0, "mean_Å": 2.06}}, "heights_Å": [7.6, 8.0, 8.1, 8.2, 8.4, 8.7, 9.0], "spacing_Å": 4.4, "hidden_share": 0.95, "widest_opening_Å": 1.8, "charge_e": -0.71, "dipole_e_Å": -0.54, "work_function_eV": 3.05}, {"molecules": 8, "per_nm2": 4.5, "bonds_to_the_face": {"O–Ti": {"for_each_molecule": 2.0, "mean_Å": 2.05}}, "heights_Å": [8.2, 8.3, 8.6, 8.6, 8.6, 8.6, 8.6, 8.6], "spacing_Å": 4.3, "hidden_share": 0.95, "widest_opening_Å": 1.8, "charge_e": -0.71, "dipole_e_Å": -0.56, "work_function_eV": 3.05}, {"molecules": 9, "per_nm2": 5.0, "bonds_to_the_face": {"O–Ti": {"for_each_molecule": 2.0, "mean_Å": 2.05}}, "heights_Å": [7.3, 8.6, 8.6, 8.6, 8.6, 8.7, 8.7, 8.7, 8.7], "spacing_Å": 4.2, "hidden_share": 0.98, "widest_opening_Å": 0.9, "charge_e": -0.69, "dipole_e_Å": -0.66, "work_function_eV": 3.14}, {"molecules": 10, "per_nm2": 5.6, "is": "the full layer", "bonds_to_the_face": {"O–Ti": {"for_each_molecule": 2.0, "mean_Å": 2.04}}, "heights_Å": [8.7, 8.7, 8.7, 8.7, 8.7, 8.7, 8.7, 8.7, 8.7, 8.7], "spacing_Å": 4.2, "hidden_share": 1.0, "widest_opening_Å": 0.0, "charge_e": -0.69, "dipole_e_Å": -0.7, "work_function_eV": 3.18}, {"molecules": 11, "per_nm2": 6.2, "is": "one more than the full layer", "bonds_to_the_face": {"O–Ti": {"for_each_molecule": 1.9, "mean_Å": 2.04}}, "heights_Å": [8.4, 8.6, 8.6, 8.8, 8.9, 8.9, 9.0, 9.1, 9.1, 9.2, 10.1], "spacing_Å": 3.7, "hidden_share": 1.0, "widest_opening_Å": 0.1, "charge_e": -0.68, "dipole_e_Å": -0.83, "work_function_eV": 3.3}]}, "full_layer": {"criterion": "By our own criterion the layer is full once further molecules would each gain over 2.0 eV less than the first, on average. That is, roughly and within bounds of our own, how much more weakly a molecule could bind and still be taken up and stay at 200 °C.", "molecules": 10, "per_nm2": 5.6, "count_by_each_method_among_the_listed_coverages": {"r²SCAN+rVV10": 10, "rev-vdW-DF2": 10, "optB88-vdW": 10, "RPBE": 10}}, "values": [{"quantity": "the energy of adding the first molecule", "eV": {"r²SCAN+rVV10": -3.25, "rev-vdW-DF2": -2.82, "optB88-vdW": -3.09, "RPBE": -1.4}, "agreement": "The slab's 3 methods with dispersion agree on the sign, and span 0.43 eV, or 13% of r²SCAN+rVV10's value. RPBE, without dispersion, has the same sign as r²SCAN+rVV10."}, {"quantity": "the mean energy of adding a molecule, up to the full layer", "eV": {"r²SCAN+rVV10": -3.55, "rev-vdW-DF2": -3.11, "optB88-vdW": -3.48, "RPBE": -1.03}, "agreement": "The slab's 3 methods with dispersion agree on the sign, and span 0.44 eV, or 12% of r²SCAN+rVV10's value. RPBE, without dispersion, has the same sign as r²SCAN+rVV10."}], "notes": ["On a 3×3 mesh of k-points, r²SCAN+rVV10 moves the first molecule's energy by -0.05 eV (2%).", "On a 3×3 mesh of k-points, r²SCAN+rVV10 moves the full layer's mean energy by -0.02 eV (0%).", "optB88-vdW's values are less sure, since the program warned of the cell with 6 molecules, the cell with 7 molecules, the cell with 8 molecules, the cell with 9 molecules, the cell with 10 molecules, the cell with 11 molecules and the layer with a hole (density in vacuum).", "rev-vdW-DF2's values are less sure, since the program warned of the cell with 6 molecules, the cell with 7 molecules, the cell with 8 molecules, the cell with 9 molecules, the cell with 10 molecules, the cell with 11 molecules and the layer with a hole (density in vacuum).", "RPBE's values are less sure, since the program warned of the cell with 6 molecules, the cell with 7 molecules, the cell with 8 molecules, the cell with 9 molecules, the cell with 10 molecules, the cell with 11 molecules and the layer with a hole (density in vacuum)."], "structure": {"about": "The full layer as r²SCAN+rVV10 relaxed it, in Å, without the hydrogens on carbon. The vacuum lies along +z.", "cell_in_the_plane": [[13.36, 0.0], [0.0, 13.36]], "molecules": ["C -1.95 4.40 20.27; C -1.09 4.44 19.02; C -1.70 5.27 17.89; C -0.83 5.20 16.63; P -1.36 6.17 15.22; O -0.18 6.55 14.35; O -2.47 5.44 14.44; O -1.91 7.48 15.89; H -1.76 8.27 15.29", "C -0.62 8.41 20.27; C 0.24 8.44 19.02; C -0.36 9.27 17.89; C 0.51 9.21 16.63; P -0.02 10.18 15.22; O 1.16 10.56 14.35; O -1.13 9.45 14.44; O -0.58 11.48 15.89; H -0.43 12.28 15.29", "C 0.72 -0.94 20.27; C 1.58 -0.90 19.02; C 0.97 -0.08 17.89; C 1.84 -0.14 16.63; P 1.31 0.83 15.22; O 2.49 1.21 14.35; O 0.20 0.10 14.44; O 0.76 2.13 15.89; H 0.91 2.92 15.29", "C 6.06 1.73 20.27; C 6.92 1.76 19.02; C 6.32 2.59 17.89; C 7.19 2.53 16.63; P 6.65 3.50 15.22; O 7.84 3.88 14.35; O 5.54 2.77 14.44; O 6.10 4.80 15.89; H 6.25 5.60 15.29", "C 3.39 7.07 20.27; C 4.25 7.10 19.01; C 3.64 7.94 17.89; C 4.52 7.87 16.63; P 3.98 8.84 15.22; O 5.17 9.22 14.35; O 2.87 8.11 14.44; O 3.43 10.15 15.89; H 3.58 10.94 15.29", "C 4.72 -2.28 20.27; C 5.58 -2.25 19.01; C 4.98 -1.41 17.89; C 5.85 -1.48 16.63; P 5.32 -0.51 15.22; O 6.50 -0.13 14.35; O 4.21 -1.24 14.44; O 4.77 0.80 15.89; H 4.92 1.59 15.29", "C 7.40 5.74 20.27; C 8.26 5.77 19.02; C 7.65 6.60 17.89; C 8.52 6.54 16.63; P 7.99 7.50 15.22; O 9.17 7.89 14.35; O 6.88 6.78 14.44; O 7.44 8.81 15.89; H 7.59 9.60 15.29", "C 8.73 9.74 20.27; C 9.59 9.78 19.01; C 8.99 10.61 17.89; C 9.86 10.55 16.63; P 9.33 11.51 15.22; O 10.51 11.89 14.35; O 8.22 10.79 14.44; O 8.77 12.82 15.89; H 8.92 13.61 15.29", "C 10.07 0.40 20.27; C 10.93 0.43 19.02; C 10.32 1.26 17.89; C 11.20 1.20 16.63; P 10.66 2.16 15.22; O 11.85 2.54 14.35; O 9.55 1.43 14.44; O 10.11 3.47 15.89; H 10.26 4.26 15.29", "C 2.05 3.07 20.27; C 2.91 3.10 19.02; C 2.31 3.93 17.89; C 3.18 3.87 16.63; P 2.65 4.83 15.22; O 3.83 5.21 14.35; O 1.54 4.11 14.44; O 2.09 6.14 15.89; H 2.24 6.93 15.29"], "atoms_of_the_face_that_they_are_bonded_to": "Ti 0.00 0.00 12.36; Ti 2.68 1.34 12.38; Ti 12.02 9.35 12.36; Ti 1.34 10.69 12.38; Ti 4.01 12.03 12.36; Ti 6.68 0.00 12.38; Ti 9.35 1.34 12.36; Ti 0.01 6.68 12.38; Ti 2.67 8.02 12.36; Ti 5.35 9.35 12.38; Ti 8.01 10.69 12.36; Ti 10.69 12.02 12.38; Ti 12.03 2.67 12.38; Ti 1.34 4.01 12.36; Ti 4.01 5.34 12.38; Ti 6.68 6.68 12.36; Ti 9.36 8.02 12.38; Ti 5.34 2.67 12.36; Ti 8.02 4.01 12.38; Ti 10.69 5.35 12.36"}, "notes_on_the_results": {"doubts": ["The program warned of the cell with 6 molecules (density in vacuum).", "The program warned of the cell with 7 molecules (density in vacuum).", "The program warned of the cell with 8 molecules (density in vacuum).", "The program warned of the cell with 9 molecules (density in vacuum).", "The program warned of the cell with 10 molecules (density in vacuum).", "The program warned of the cell with 11 molecules (density in vacuum).", "The program warned of the layer with a hole (density in vacuum)."]}, "run_times": ["search for a layer's packing with the learned potential PET-MAD and D3(BJ), 11 runs (178 to 358 atoms): 557 to 2,845 s each on 32 vCPUs (AMD EPYC, Intel Xeon).", "r²SCAN+rVV10 relaxation, with the learned potential PET-MAD choosing the steps, 2 runs (160 atoms): 127 to 202 s each on 16 vCPUs (AMD EPYC).", "r²SCAN+rVV10 single point, with a search for lower electronic states, 8 runs (160 to 286 atoms): 934 to 1,876 s each on 16 vCPUs (AMD EPYC, Intel Xeon).", "anneals by molecular dynamics, and relaxations with a learned potential, and not DFT, 10 runs (178 to 358 atoms): 154 to 207 s each on one shared H100.", "r²SCAN+rVV10 start of a relaxation, with the learned potential PET-MAD choosing the steps, 30 runs (178 to 286 atoms): 179 to 916 s each on 16 vCPUs (AMD EPYC, Intel Xeon).", "r²SCAN+rVV10 start of a relaxation, with the learned potential PET-MAD choosing the steps, 20 runs (304 to 358 atoms): 108 to 229 s each on 32 vCPUs (AMD EPYC, Intel Xeon).", "r²SCAN+rVV10 single point, with a search for lower electronic states, 8 runs (160 to 358 atoms): 602 to 5,706 s each on 32 vCPUs (AMD EPYC, Intel Xeon).", "r²SCAN+rVV10 relaxation of a molecule in the DFT code, with the learned potential PET-MAD choosing the steps, 2 runs (2 to 19 atoms): 11 to 40 s each on 8 vCPUs (AMD EPYC).", "r²SCAN+rVV10 single point of a molecule in the DFT code, with a search for lower electronic states, 2 runs (2 to 19 atoms): 20 to 58 s each on 8 vCPUs (AMD EPYC).", "search for a layer's weakest molecule with the learned potential PET-MAD and D3(BJ) (340 atoms): 189 s on 16 vCPUs (AMD EPYC).", "r²SCAN+rVV10 relaxation, with the learned potential PET-MAD choosing the steps (322 atoms): 1,679 s on 32 vCPUs (Intel Xeon).", "rev-vdW-DF2 single point, with a search for lower electronic states, 7 runs (160 to 286 atoms): 420 to 2,302 s each on 16 vCPUs (Intel Xeon).", "optB88-vdW single point, with a search for lower electronic states, 7 runs (160 to 286 atoms): 619 to 2,971 s each on 16 vCPUs (AMD EPYC, Intel Xeon).", "RPBE single point, with a search for lower electronic states, 6 runs (160 to 286 atoms): 497 to 2,618 s each on 16 vCPUs (AMD EPYC, Intel Xeon).", "a run of the DFT code that needed more memory (214 atoms): 577 s on 16 vCPUs (AMD EPYC).", "RPBE single point, with a search for lower electronic states, 6 runs (214 to 358 atoms): 305 to 1,279 s each on 32 vCPUs (AMD EPYC, Intel Xeon).", "rev-vdW-DF2 single point, with a search for lower electronic states, 5 runs (304 to 358 atoms): 290 to 1,442 s each on 32 vCPUs (Intel Xeon).", "optB88-vdW single point, with a search for lower electronic states, 5 runs (304 to 358 atoms): 335 to 1,249 s each on 32 vCPUs (AMD EPYC, Intel Xeon).", "rev-vdW-DF2 single point of a molecule in the DFT code, with a search for lower electronic states, 2 runs (2 to 19 atoms): 18 to 37 s each on 8 vCPUs (AMD EPYC).", "optB88-vdW single point of a molecule in the DFT code, with a search for lower electronic states, 2 runs (2 to 19 atoms): 16 to 42 s each on 8 vCPUs (AMD EPYC).", "RPBE single point of a molecule in the DFT code, with a search for lower electronic states, 2 runs (2 to 19 atoms): 9 to 25 s each on 8 vCPUs (AMD EPYC)."]}